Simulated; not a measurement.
{"formula": "Mn3Si3O10", "space_group": "C2/c", "property": "magnetic ground state among collinear orders", "method": {"name": "r²SCAN+U (U = 1.7 eV on Mn)", "program": "dft", "known_error": "On oxides and halides with a U in our tests, it told rightly whether a magnet has a net moment or is an antiferromagnet in 158 of 184, missed measured ordered moments by 0.3 μB on average, and gave an order to 10 of 11 that really have none. Its competing phases and elements may have used any of our builds. Put on one zero, their energies agreed within 0.13 meV per atom in nine of ten, but about one magnetic run in fifty ended in another state."}, "notes": ["The moments are spins alone, and a site's is that within a sphere whose radius is about 0.4 of its atom's shortest bond.", "A label such as Mn1 counts that element's sites, in the structure's order.", "In our tests on oxides of divalent Mn or Ni, the gap in r²SCAN with a U was mostly too narrow, by up to 1.8 eV."], "caution": "Some of these results are doubtful; see the notes after them.", "structure": {"cell": {"a": 15.333, "b": 4.897, "c": 10.041, "beta": 93.13}, "sites": [["Mn", "4c", 0.25, 0.25, 0], ["Mn", "8f", 0.1543, 0.2196, 0.2697], ["Si", "4e", 0, 0.8058, 0.25], ["Si", "8f", 0.1424, 0.3026, 0.585], ["O", "8f", 0.0499, 0.3934, 0.6458], ["O", "8f", 0.0734, 0.0175, 0.8325], ["O", "8f", 0.1572, 0.0236, 0.1038], ["O", "8f", 0.159, 0.4104, 0.4358], ["O", "8f", 0.2161, 0.484, 0.6752]], "relaxed_in": "r²SCAN+U (U = 1.7 eV on Mn)", "starting_structure": "a calculated one from the Materials Project"}, "values": {"magnetic_order": "antiferromagnetic", "kind_of_order_is_decided_in_this_method": false, "net_moment_μB_per_formula_unit": 0.0, "site_moments_μB": {"Mn1": [4.22, -4.22], "Mn2": [3.24, -3.24], "O5": [0.07, -0.07, 0.02, -0.02]}, "list_of_orders": [{"order": "spins opposed in all of the Mn1–Mn2 pairs at 3.16 Å, none at 3.53 Å, none of the Mn2–Mn2 pairs at 4.70 Å, none at 5.36 Å and all of the Mn1–Mn1 pairs at 5.59 Å", "energy_meV_per_magnetic_atom": -3.3}, {"order": "the ground state's order (spins opposed in half of the Mn1–Mn2 pairs at 3.16 Å, half at 3.53 Å, all of the Mn2–Mn2 pairs at 4.70 Å, all at 5.36 Å and all of the Mn1–Mn1 pairs at 5.59 Å)", "energy_meV_per_magnetic_atom": -3.3}, {"order": "spins opposed in all of the Mn1–Mn2 pairs at 3.16 Å, none at 3.53 Å, all of the Mn2–Mn2 pairs at 4.70 Å, none at 5.36 Å and all of the Mn1–Mn1 pairs at 5.59 Å", "energy_meV_per_magnetic_atom": -3.2}, {"order": "parallel spins", "energy_meV_per_magnetic_atom": 0}]}, "ground_state": {"method": "r²SCAN+U", "program": "dft", "energy_above_hull_meV_per_atom": 71}, "notes_on_the_results": {"notes": ["By their coarse meshes of k-points, the list's energies can be several meV off.", "The magnetic order is undecided, since the lowest states are too close to rank with confidence. One of them has a net moment of 5.0 μB per formula unit, and the values are for another. Spins are opposed in half of the Mn1–Mn2 pairs at 3.15 Å and in half at 3.52 Å.", "This is the lowest state found from 22 collinear starts. The list's distances and energies, per Mn, are from rougher runs with fewer k-points, on the structure relaxed from parallel spins. With the two compared states relaxed and with the full k-points, this state lies 4.1 meV per Mn below parallel spins. The gap depends on the order: in r²SCAN+U and on the same k-points, another state, with a net moment of 5.0 μB per formula unit, has a gap that is 0.06 eV narrower. The list leaves out further states, from −2.9 up.", "The electrons with a U may settle in several states, and this is the lowest that a search found in this cell."]}}